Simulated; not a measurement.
{"series": "Binding of HPO₄²⁻, to give M(II) with 1 × phosphate, at a net charge of 0", "what_changes": "the element M", "about": "These values are gathered from the members' own records, and the series may have further members that aren't given here. A pair of members is compared in the methods that have both. The methods disagree on it if two put it in opposite orders, each by more than any stated margin, and it's otherwise too close to tell if one is within that margin. Signs are counted likewise. A percentage is null where the mean size is within the margin. Agreement between methods doesn't show that they're right.", "quantities": [{"quantity": "log₁₀ K of binding, with 12 outer waters", "methods_and_checks": ["Single points in def2-TZVPD and SMD water, with any CCSD(T) in a local approximation (DLPNO) and near its basis limit, on B3LYP-D4's structures and vibrations of the lowest forms that a learned potential proposed, at 25 °C. Any CCSD(T) has ωB97M-V's outer waters. All methods share their arrangements, which scatter by about 6 kJ/mol a solute, so small differences between members may be chance. Against 553 binding constants that were measured, or follow from measured constants, ωB97M-V's values with 12 outer waters were 2.5 powers of ten off on average (50% of their mean size), with a mean error of +1.8. The other methods' average misses were: PBE0-D3(BJ) 3.3, r²SCAN-D4 2.9, CCSD(T) 2.5 (on 131). Between like-charged cases that differ only in the ion or the ligand, the 2741 changes were off by 67% of their measured mean size, and 92% of the 1754 of a power of ten or more had the right sign. Within one oxidation state, the 2708 changes were off by 67% of their measured mean size, and 92% of the 1736 of a power of ten or more had the right sign. The check of ωB97M-V, whose marks were 2 powers of ten, 50% and 85%, was missed."]}, {"quantity": "log₁₀ K of binding, with no outer waters", "methods_and_checks": ["Single points in def2-TZVPD and SMD water, with any CCSD(T) in a local approximation (DLPNO) and near its basis limit, on B3LYP-D4's structures and vibrations of the lowest forms that a learned potential proposed, at 25 °C. Each species' form was chosen by ωB97M-V, allowing for outer waters, and so needn't be its lowest without them, or in another method. Against 553 binding constants that were measured, or follow from measured constants, ωB97M-V's values with no outer waters were 9.3 powers of ten off on average (185% of their mean size), with a mean error of +9.3. The other methods' average misses were: PBE0-D3(BJ) 10.0, r²SCAN-D4 10.1, LC-ωPBE-D3(BJ) 10.4, CCSD(T) 9.1 (on 188). Between like-charged cases that differ only in the ion or the ligand, the 2741 changes were off by 121% of their measured mean size, and 93% of the 1754 of a power of ten or more had the right sign. Within one oxidation state, the 2708 changes were off by 120% of their measured mean size, and 93% of the 1736 of a power of ten or more had the right sign. The check of ωB97M-V, whose marks were 2 powers of ten, 50% and 85%, was missed."], "members": [{"member": "Mg", "note": "[Mg(H₂O)₆]²⁺ + HPO₄²⁻ ⇌ [Mg(HPO₄)(H₂O)₅] + H₂O.", "ωB97M-V": 10.8, "PBE0-D3(BJ)": 11.7, "r²SCAN-D4": 12.0, "LC-ωPBE-D3(BJ)": 11.1}, {"member": "Ca", "note": "[Ca(H₂O)₉]²⁺ + HPO₄²⁻ ⇌ [Ca(HPO₄)(H₂O)₇] + 2 H₂O.", "ωB97M-V": 11.6, "PBE0-D3(BJ)": 13.3, "r²SCAN-D4": 13.0, "LC-ωPBE-D3(BJ)": 12.8}, {"member": "Mn", "note": "[Mn(H₂O)₆]²⁺ + HPO₄²⁻ ⇌ [Mn(HPO₄)(H₂O)₅] + H₂O.", "ωB97M-V": 11.7, "PBE0-D3(BJ)": 12.6, "r²SCAN-D4": 13.2, "LC-ωPBE-D3(BJ)": 11.9}, {"member": "Co", "note": "[Co(H₂O)₆]²⁺ + HPO₄²⁻ ⇌ [Co(HPO₄)(H₂O)₅] + H₂O. Its record lists a doubt.", "ωB97M-V": 12.8, "PBE0-D3(BJ)": 13.8, "r²SCAN-D4": 14.5, "LC-ωPBE-D3(BJ)": 13.1}, {"member": "Ni", "note": "[Ni(H₂O)₆]²⁺ + HPO₄²⁻ ⇌ [Ni(HPO₄)(H₂O)₅] + H₂O.", "ωB97M-V": 14.0, "PBE0-D3(BJ)": 15.1, "r²SCAN-D4": 15.6, "LC-ωPBE-D3(BJ)": 14.4}, {"member": "Cu", "note": "[Cu(H₂O)₆]²⁺ + HPO₄²⁻ ⇌ [Cu(HPO₄)(H₂O)₄] + 2 H₂O.", "ωB97M-V": 16.0, "PBE0-D3(BJ)": 17.8, "r²SCAN-D4": 18.5, "LC-ωPBE-D3(BJ)": 17.7}, {"member": "Zn", "note": "[Zn(H₂O)₆]²⁺ + HPO₄²⁻ ⇌ [Zn(HPO₄)(H₂O)₅] + H₂O.", "ωB97M-V": 12.8, "PBE0-D3(BJ)": 13.7, "r²SCAN-D4": 14.1, "LC-ωPBE-D3(BJ)": 13.0, "CCSD(T)": 13.4}, {"member": "Ge", "note": "[Ge(H₂O)₄]²⁺ + HPO₄²⁻ ⇌ [Ge(H₂PO₄)(OH)(H₂O)] + 2 H₂O.", "ωB97M-V": 30.5, "PBE0-D3(BJ)": 31.9, "r²SCAN-D4": 32.2, "LC-ωPBE-D3(BJ)": 32.2, "CCSD(T)": 33.0}, {"member": "Sr", "note": "[Sr(H₂O)₉]²⁺ + HPO₄²⁻ ⇌ [Sr(HPO₄)(H₂O)₇] + 2 H₂O.", "ωB97M-V": 7.7, "PBE0-D3(BJ)": 9.4, "r²SCAN-D4": 9.1, "LC-ωPBE-D3(BJ)": 8.7}, {"member": "Cd", "note": "[Cd(H₂O)₇]²⁺ + HPO₄²⁻ ⇌ [Cd(HPO₄)(H₂O)₅] + 2 H₂O.", "ωB97M-V": 10.5, "PBE0-D3(BJ)": 12.1, "r²SCAN-D4": 11.7, "LC-ωPBE-D3(BJ)": 11.6, "CCSD(T)": 11.7}, {"member": "Sn", "note": "[Sn(H₂O)₅]²⁺ + HPO₄²⁻ ⇌ [Sn(HPO₄)(H₂O)₃] + 2 H₂O.", "ωB97M-V": 20.6, "PBE0-D3(BJ)": 21.8, "r²SCAN-D4": 21.8, "LC-ωPBE-D3(BJ)": 22.0, "CCSD(T)": 22.7}, {"member": "Ba", "note": "[Ba(H₂O)₉]²⁺ + HPO₄²⁻ ⇌ [Ba(HPO₄)(H₂O)₇] + 2 H₂O.", "ωB97M-V": 8.1, "PBE0-D3(BJ)": 9.7, "LC-ωPBE-D3(BJ)": 8.6}, {"member": "Pb", "note": "[Pb(H₂O)₆]²⁺ + HPO₄²⁻ ⇌ [Pb(HPO₄)(H₂O)₄] + 2 H₂O.", "ωB97M-V": 13.3, "PBE0-D3(BJ)": 14.5, "r²SCAN-D4": 14.7, "LC-ωPBE-D3(BJ)": 13.9, "CCSD(T)": 14.4}]}, {"quantity": "the product's shortest bond from the centre to that ligand, in Å", "methods_and_checks": ["B3LYP-D4 in C-PCM water, with no outer waters. Each species' form was chosen by ωB97M-V, allowing for outer waters, and so needn't be its lowest without them, or in another method."], "members": [{"member": "Mg", "note": "In [Mg(HPO₄)(H₂O)₅].", "B3LYP-D4": 2.012}, {"member": "Ca", "note": "In [Ca(HPO₄)(H₂O)₇].", "B3LYP-D4": 2.406}, {"member": "Mn", "note": "In [Mn(HPO₄)(H₂O)₅].", "B3LYP-D4": 2.086}, {"member": "Co", "note": "In [Co(HPO₄)(H₂O)₅].", "B3LYP-D4": 2.037}, {"member": "Ni", "note": "In [Ni(HPO₄)(H₂O)₅].", "B3LYP-D4": 2.031}, {"member": "Cu", "note": "In [Cu(HPO₄)(H₂O)₄].", "B3LYP-D4": 1.928}, {"member": "Zn", "note": "In [Zn(HPO₄)(H₂O)₅].", "B3LYP-D4": 2.022}, {"member": "Ge", "note": "In [Ge(H₂PO₄)(OH)(H₂O)].", "B3LYP-D4": 1.95}, {"member": "Sr", "note": "In [Sr(HPO₄)(H₂O)₇].", "B3LYP-D4": 2.575}, {"member": "Cd", "note": "In [Cd(HPO₄)(H₂O)₅].", "B3LYP-D4": 2.26}, {"member": "Sn", "note": "In [Sn(HPO₄)(H₂O)₃].", "B3LYP-D4": 2.127}, {"member": "Ba", "note": "In [Ba(HPO₄)(H₂O)₇].", "B3LYP-D4": 2.685}, {"member": "Pb", "note": "In [Pb(HPO₄)(H₂O)₄].", "B3LYP-D4": 2.325}]}]}